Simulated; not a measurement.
{"formula": "La2Ir3CuSn4", "space_group": "P-4m2", "property": "Mössbauer parameters", "of": {"nucleus": "119Sn"}, "method": {"name": "r²SCAN", "program": "dft", "known_error": "In our tests its isomer shifts missed 27 measured ones by 0.12 mm/s on average, and its splittings were typically a quarter off, and too large for tin(II)."}, "notes": ["The parameters are for atoms at rest. Velocities are for the γ ray of 23.87 keV. The splitting has the sign of eQVzz, for the excited level's tabulated quadrupole moment Q of −132 mb (Stone, IAEA, INDC(NDS)-0833, 2021). A site's number counts its element's sites in the structure's order.", "The isomer shift is against CaSnO₃ or SnO₂, from the density at the nucleus by a straight line that is fitted to the measured shifts of 27 sites. How well it ranks similar crystals hasn't been tested.", "Spin–orbit coupling is left out, which can move the gradients at and beside Ir and Sn. In our tests it moved some heavy elements' by next to nothing, and Bi's in Bi₂Se₃ by over half."], "structure": {"cell": {"a": 4.534, "c": 10.713}, "sites": [["La", "2g", 0, 0.5, 0.2494], ["Ir", "1a", 0, 0, 0], ["Ir", "2g", 0, 0.5, 0.6311], ["Cu", "1b", 0.5, 0.5, 0], ["Sn", "1c", 0.5, 0.5, 0.5], ["Sn", "1d", 0, 0, 0.5], ["Sn", "2g", 0, 0.5, 0.8733]], "relaxed_in": "r²SCAN", "starting_structure": "a calculated one from the Alexandria database"}, "values": {"sites": {"Sn1": {"isomer_shift_mm_per_s": 1.54, "quadrupole_splitting_mm_per_s": 0.58, "Vzz_1e21_V_per_m2": -6.96, "asymmetry": 0, "Vzz_axis": "along c"}, "Sn2": {"isomer_shift_mm_per_s": 1.56, "quadrupole_splitting_mm_per_s": 0.56, "Vzz_1e21_V_per_m2": -6.7, "asymmetry": 0, "Vzz_axis": "along c"}, "Sn3": {"isomer_shift_mm_per_s": 1.59, "quadrupole_splitting_mm_per_s": -0.67, "Vzz_1e21_V_per_m2": 8.11, "asymmetry": 0.1, "Vzz_axis": "at right angles to c"}}, "mean_isomer_shift_mm_per_s": 1.57}, "ground_state": {"method": "r²SCAN", "program": "dft", "energy_above_hull_meV_per_atom": 36, "magnetic_order": "none"}, "notes_on_the_results": {"notes": ["By Löwdin's projections, Sn1's valence shell holds 1.33 s and 2.73 p electrons, of which the p orbital along the axis of Vzz holds 1.00 electrons, and the two across it 0.87 each on average; Sn2's valence shell holds 1.34 s and 2.72 p electrons, of which the p orbital along the axis of Vzz holds 0.99 electrons, and the two across it 0.87 each on average; Sn3's valence shell holds 1.40 s and 2.98 p electrons, of which the p orbital along the axis of Vzz holds 1.02 electrons, and the two across it 0.98 each on average. These counts move charge from anions to cations, so they compare only between sites with like neighbours, and to about 0.03 electron. In our tests an imbalance of under 0.2 electron followed the gradient poorly. In a few test crystals an s electron was worth about +3.6 mm/s of shift, and a p electron −0.4."]}, "run_times": {"this_property": ["r²SCAN single point with electric field gradients (10 atoms, 1,800 k-points): 34 s on 16 vCPUs (AMD EPYC).", "r²SCAN single point with electric field gradients (10 atoms, 784 k-points): 56 s on 4 vCPUs (AMD EPYC).", "r²SCAN single point (10 atoms, 384 k-points): 40 s on 4 vCPUs (AMD EPYC).", "Together these used 15 vCPU-minutes."]}}